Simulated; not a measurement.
{"formula": "Ba3O2Br2", "space_group": "C2/m", "property": "electric field gradients and quadrupole couplings", "method": {"name": "r²SCAN+rVV10", "program": "dft", "known_error": "In our tests on 74 crystals, 83 quadrupole couplings of various elements lay typically 10% from the measured ones, and within 25% four times in five, though small ones can be far off."}, "notes": ["The gradients are for atoms at rest. Vzz is the tensor's principal value of largest size. A coupling is the size of eQVzz/h, for the isotope's tabulated quadrupole moment Q (Stone, IAEA, INDC(NDS)-0833, 2021). A site's number counts its element's sites in the structure's order.", "The remaining notes are on the crystal's structure and ground state.", "The gap in r²SCAN+rVV10 is typically 20 to 30% too narrow, by our tests."], "caution": "Some of these results are doubtful; see the notes after them.", "structure": {"cell": {"a": 14.256, "b": 4.216, "c": 8.317, "beta": 124.09}, "sites": [["Ba", "2a", 0, 0, 0], ["Ba", "4i", 0.1902, 0, 0.7673], ["O", "4i", 0.1957, 0, 0.0761], ["Br", "4i", 0.4339, 0, 0.6491]], "relaxed_in": "r²SCAN+rVV10", "starting_structure": "a calculated one from the Alexandria database"}, "values": {"sites": {"Ba1": {"Vzz_1e21_V_per_m2": -36.0, "asymmetry": 0.32, "isotope": "137Ba", "quadrupole_coupling_size_MHz": 205, "highest_NQR_line_MHz": 104}, "Ba2": {"Vzz_1e21_V_per_m2": 15.8, "asymmetry": 0.48, "isotope": "137Ba", "quadrupole_coupling_size_MHz": 90.4, "highest_NQR_line_MHz": 46.9}, "O": {"Vzz_1e21_V_per_m2": -1.54, "asymmetry": 0.1, "isotope": "17O", "quadrupole_coupling_size_MHz": 0.953, "highest_NQR_line_MHz": 0.285}, "Br": {"Vzz_1e21_V_per_m2": 1.44, "asymmetry": 0.95, "Vzz_axis": "at 42° to its shortest bond (to Ba)", "isotope": "79Br", "quadrupole_coupling_size_MHz": 10.7, "highest_NQR_line_MHz": 6.11}}}, "ground_state": {"method": "r²SCAN+rVV10", "program": "dft", "energy_above_hull_meV_per_atom": 34, "magnetic_order": "none"}, "notes_on_the_results": {"notes": ["By Löwdin's projections, Br's p orbital along the axis of Vzz holds 1.79 electrons, and the two across it 1.82 each on average. These counts move charge from anions to cations, so they compare only between sites with like neighbours, and to about 0.03 electron. In our tests an imbalance of under 0.2 electron followed the gradient poorly.", "Where the asymmetry is near 1, Vzz's sign and axis say little."]}, "run_times": {"this_property": ["r²SCAN+rVV10 single point with electric field gradients (7 atoms, 200 k-points): 25 s on 4 vCPUs (Intel Xeon).", "r²SCAN+rVV10 single point (7 atoms, 200 k-points): 28 s on 4 vCPUs (Intel Xeon).", "Together these used 3.5 vCPU-minutes."]}}